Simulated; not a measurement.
{"formula": "BaCr2AsO10", "space_group": "P-1", "property": "magnetic ground state among collinear orders", "method": {"name": "r²SCAN", "program": "dft", "known_error": "On insulators without a U in our tests, it told rightly whether a magnet has a net moment or is an antiferromagnet in 124 of 135, missed measured ordered moments by 0.4 μB on average, and gave an order to 9 of 22 that really have none. Its competing phases and elements may have used any of our builds. Put on one zero, their energies agreed within 0.13 meV per atom in nine of ten, but about one magnetic run in fifty ended in another state."}, "notes": ["In a chromate or an alkali metal's vanadate, the gap in r²SCAN can be too wide, as four were by 15 to 23% in our tests."], "caution": "Some of these results are doubtful; see the notes after them.", "structure": {"cell": {"a": 7.413, "b": 7.959, "c": 8.327, "alpha": 119.79, "beta": 92.47, "gamma": 100.44}, "sites": [["Ba", "2i", 0.2189, 0.3435, 0.2911], ["Cr", "2i", 0.0791, 0.7745, 0.201], ["Cr", "2i", 0.2935, 0.8912, 0.7466], ["As", "2i", 0.3542, 0.2841, 0.7235], ["O", "2i", 0.0406, 0.6964, 0.9822], ["O", "2i", 0.1306, 0.3055, 0.7285], ["O", "2i", 0.1437, 0.0134, 0.3202], ["O", "2i", 0.1429, 0.6898, 0.5958], ["O", "2i", 0.2323, 0.6784, 0.2433], ["O", "2i", 0.2004, 0.0184, 0.9248], ["O", "2i", 0.3638, 0.0451, 0.6463], ["O", "2i", 0.4582, 0.3947, 0.9644], ["O", "2i", 0.4479, 0.3875, 0.6111], ["O", "2i", 0.4725, 0.8372, 0.8031]], "relaxed_in": "r²SCAN", "starting_structure": "a calculated one from the Alexandria database"}, "values": {"magnetic_order": "none", "kind_of_order_is_decided_in_this_method": true, "net_moment_μB_per_formula_unit": 0.0}, "ground_state": {"method": "r²SCAN", "program": "dft", "energy_above_hull_meV_per_atom": 57}, "notes_on_the_results": {"notes": ["The crystal's relaxation moved far from the starting structure.", "No moments survive from a start with parallel spins."]}}